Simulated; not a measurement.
{"material": "HfPt₃ on AlGaAs₂(001)", "family": "metallic compounds on III–V and II–VI semiconductors", "design": {"semiconductor": "AlGaAs2", "face": "(001)", "contact": "HfPt3"}, "name": "HfPt₃ on AlGaAs₂(001)", "semiconductor": "AlGaAs2", "semiconductor_face": "(001)", "contact": "HfPt3", "contact_structure": "relaxed from COD 1523507", "contact_space_group": "P6_3/mmc", "spin": "none, so any magnetic order is left out", "terminating_element": null, "segregated_element": null, "method": "Periodic cells of alternating semiconductor and contact, each with two interfaces and its own orientation of the contact, which takes the strain. The learned potential PET-MAD chose each cell's endings and arrangement. Our DFT code then relaxed all but the semiconductor's middle in r²SCAN (PAW, 480 eV). A barrier joins r²SCAN's Fermi level to the bulk's HSE06 band edges through the electrostatic potential in that middle, with spin–orbit coupling in the valence edge. It and the interface energy are means of the cell's two interfaces. The interface energy is against the bulk semiconductor and the strained contact, whose strain energy is the learned potential's, at the chemical potentials given, which are in the middle of any range that is left free, and against the pure element for any added atoms. That with no reservoir has each cell at the potentials that favour it least, of those that the two crystals allow with the difference between the two mixed elements held as given. A relaxation has settled once its forces are under 0.12 eV/Å and the next step promises under 0.03 eV, or once they are under 0.35 eV/Å and two steps have gained under 0.03 eV.", "check_against_measurements": {"summary": "This method failed its comparison with measurements on such contacts. Against 47 published barriers of cleanly laid contacts on III–V crystals, nearly all pure metals and two on an antimony-covered face, it was 0.30 eV off (root mean square), and 0.19 eV too low on average. The difference between two contacts on one crystal was 0.22 eV off, which is worse than the 0.17 eV of predicting none, though the difference between two semiconductors under one metal did beat that. These compounds, the ordered alloys and interface energies are unchecked. So these values are this method's, and aren't known to be a real contact's.", "properties": {}}, "notes": ["with one cell, the barrier is that of the arrangement found, and another search could give a different one", "arsenic's chemical potential is against its layers as r²SCAN relaxed them, which lie much further apart than in grey arsenic", "every interface is clean and at 0 K; the search lets the outer 3 to 4 Å of each crystal mix, which for a reactive metal can take up most or all of the contact, as that may be only 11 Å thick", "the search is short and can miss the lowest arrangement, and the barriers have no image lowering or band bending", "the k-mesh is shifted to leave out the zone's centre, so states at a band's very edge aren't sampled; a negative barrier means that the Fermi level lies in the band, and its size is rough", "VASP supplied the band edges' small steps from the k-mesh to the true extrema, and the spin–orbit shift", "the two mixed elements' chemical potentials differ as the energies of formation of AlAs and GaAs do, or as nearly as the contact allows", "AlGaAs₂ is an ordered crystal, which stands for the alloy with equal parts", "a parent compound's calculated gap is 0.2 to 0.4 eV too narrow, so this crystal's is probably narrower than the real alloy's"], "caution": "Some of these results are doubtful; see the notes after them.", "electron_barrier_eV": 0.86, "hole_barrier_eV": 0.88, "hse06_band_gap_eV": 1.74, "interface_energy_J_per_m2": 0.91, "interface_energy_with_no_reservoir_J_per_m2": 1.33, "values_are": "means over the cells", "cells_without_a_result": 0, "barrier_standard_error_eV": 0.15, "barrier_standard_error_is": "from the difference between a cell's two interfaces", "chemical_potentials_against_the_elements_eV": {"Al": -0.79, "Ga": -0.45, "As": -0.45, "Hf": -2.3, "Pt": -0.77}, "cells": [{"contact_face": "(0001)", "contact_strains_percent": [0.2, -3.6], "area_angstrom2": 80.6, "formula": "Al26As40Ga20Hf27Pt83", "electron_barrier_eV": 0.86, "hole_barrier_eV": 0.88, "interface_energy_J_per_m2": 0.91, "rough_electron_barriers_at_the_semiconductors_upper_and_lower_faces_from_the_field_in_its_middle_eV": [0.71, 1.0], "k_mesh": [6, 2, 1], "largest_force_eV_per_angstrom": 0.083, "relaxation_settled": true, "thickest_mixed_layer_angstrom": 0.6, "contact_atoms": 110, "contact_atoms_over_3.6_angstrom_from_the_semiconductors": 86, "structure_from_the_learned_potential": {"lattice_angstrom": [[4.015, 4.015, 0.0], [-12.044, 8.029, 0.0], [0.338, 0.098, 46.203]], "species": ["Pt", "Pt", "Pt", "Pt", "Pt", "Pt", "Hf", "Pt", "Pt", "Pt", "Hf", "Hf", "Hf", "Hf", "Hf", "Pt", "Pt", "Pt", "Pt", "Pt", "Pt", "Pt", "Pt", "Pt", "Al", "Al", "Al", "Al", "Al", "Pt", "As", "As", "As", "As", "As", "Ga", "Ga", "Ga", "Ga", "Ga", "As", "As", "As", "As", "As", "Al", "Al", "Al", "Al", "Al", "As", "As", "As", "As", "As", "Ga", "Ga", "Ga", "Ga", "Ga", "As", "As", "As", "As", "As", "Al", "Al", "Al", "Al", "Al", "As", "As", "As", "As", "As", "Ga", "Ga", "Ga", "Ga", "Ga", "As", "As", "As", "As", "As", "Al", "Al", "Al", "Al", "Al", "As", "As", "As", "As", "As", "Ga", "Ga", "Ga", "Ga", "Ga", "As", "As", "As", "As", "As", "Pt", "Al", "Al", "Al", "Al", "Al", "Al", "Pt", "Pt", "Pt", "Pt", "Pt", "Pt", "Pt", "Pt", "Pt", "Hf", "Hf", "Hf", "Hf", "Hf", "Pt", "Hf", "Pt", "Pt", "Pt", "Pt", "Pt", "Pt", "Pt", "Pt", "Pt", "Pt", "Pt", "Pt", "Pt", "Pt", "Pt", "Pt", "Pt", "Hf", "Hf", "Hf", "Pt", "Pt", "Pt", "Pt", "Pt", "Pt", "Hf", "Hf", "Hf", "Pt", "Pt", "Pt", "Pt", "Pt", "Pt", "Pt", "Pt", "Pt", "Pt", "Pt", "Pt", "Hf", "Hf", "Hf", "Pt", "Pt", "Pt", "Hf", "Hf", "Hf", "Pt", "Pt", "Pt", "Pt", "Pt", "Pt", "Pt", "Pt", "Pt", "Pt", "Pt", "Pt", "Pt", "Pt", "Pt", "Hf", "Hf", "Hf"], "cartesian_positions_angstrom": [[-9.742, 8.094, -14.613], [-7.74, 10.093, -14.596], [-7.085, 7.448, -14.578], [-1.687, 6.14, -14.556], [-6.389, 4.778, -14.558], [-1.035, 3.422, -14.543], [-3.71, 4.106, -14.523], [-0.401, 0.748, -14.54], [-4.346, 6.806, -14.52], [1.012, 5.436, -14.522], [1.619, 2.74, -14.432], [-5.047, 9.45, -14.364], [-11.3, 7.642, -12.391], [-0.523, 4.988, -12.353], [-5.945, 6.365, -12.329], [-9.282, 9.62, -12.207], [-3.197, 5.7, -12.164], [-5.296, 3.662, -12.165], [-6.675, 8.962, -12.139], [-2.516, 2.992, -12.093], [-8.671, 7.003, -12.052], [0.113, 2.282, -12.022], [2.12, 4.301, -11.865], [-3.968, 8.335, -11.87], [-3.781, 4.184, -10.295], [1.943, 2.491, -10.111], [-5.698, 9.804, -10.104], [-2.369, 6.71, -10.013], [-1.928, 1.86, -9.988], [-6.15, 5.166, -9.892], [-7.949, 10.111, -8.755], [-0.12, 6.05, -8.64], [0.047, 2.057, -8.528], [-7.967, 6.009, -8.453], [-4.222, 5.97, -8.442], [-8.027, 8.156, -7.191], [-7.962, 12.016, -7.165], [0.008, 4.036, -7.094], [-4.002, 3.946, -7.033], [-4.067, 8.089, -6.987], [-10.002, 8.038, -5.705], [-2.012, 8.004, -5.652], [-6.089, 8.035, -5.662], [2.051, 4.026, -5.709], [-1.985, 4.016, -5.664], [-6.022, 10.037, -4.256], [-2.007, 6.022, -4.256], [-6.022, 6.022, -4.256], [-10.037, 10.037, -4.256], [-2.007, 2.007, -4.256], [-8.029, 6.022, -2.844], [0.0, 6.022, -2.844], [-4.015, 6.022, -2.844], [-8.029, 10.037, -2.844], [0.0, 2.007, -2.844], [-8.029, 8.029, -1.422], [-4.015, 4.015, -1.422], [-4.015, 8.029, -1.422], [0.0, 0.0, -1.422], [0.0, 4.015, -1.422], [-10.037, 8.029, 0.0], [-2.007, 8.029, 0.0], [-6.022, 8.029, 0.0], [2.007, 4.015, 0.0], [-2.007, 4.015, 0.0], [-6.022, 10.037, 1.411], [-2.007, 6.022, 1.411], [-6.022, 6.022, 1.411], [-10.037, 10.037, 1.411], [-2.007, 2.007, 1.411], [-8.029, 6.022, 2.822], [0.0, 6.022, 2.822], [-4.015, 6.022, 2.822], [-8.029, 10.037, 2.822], [0.0, 2.007, 2.822], [-8.029, 8.029, 4.245], [-4.015, 4.015, 4.245], [-4.015, 8.029, 4.245], [0.0, 0.0, 4.245], [0.0, 4.015, 4.245], [-10.04, 8.045, 5.678], [-2.009, 8.027, 5.67], [-6.025, 8.018, 5.678], [2.013, 4.02, 5.685], [-2.003, 3.994, 5.678], [-2.017, 6.012, 7.047], [-6.052, 10.041, 7.054], [-6.052, 6.009, 7.079], [2.001, 2.021, 7.095], [-1.967, 2.002, 7.109], [-0.012, 5.996, 8.471], [-4.019, 5.982, 8.475], [-8.082, 6.037, 8.486], [-8.03, 10.054, 8.51], [0.036, 2.015, 8.581], [-4.021, 8.007, 9.831], [-3.918, 3.962, 9.878], [-8.072, 8.051, 9.907], [0.126, 4.073, 9.966], [-11.987, 8.006, 9.98], [-6.03, 4.174, 11.204], [-1.954, 3.875, 11.36], [-6.059, 7.925, 11.381], [2.108, 4.055, 11.448], [-9.977, 7.943, 11.519], [-6.778, 5.99, 12.836], [1.912, 2.072, 12.862], [-5.234, 9.904, 12.966], [-1.434, 1.946, 13.046], [-3.352, 4.338, 13.248], [-7.668, 8.486, 13.274], [-2.404, 7.29, 13.346], [0.401, 2.374, 14.762], [-8.945, 9.811, 14.999], [2.398, 4.393, 15.058], [-2.259, 3.053, 15.124], [-3.606, 8.454, 15.134], [-8.266, 7.064, 15.137], [-4.864, 3.734, 15.155], [-2.906, 5.742, 15.157], [-6.231, 9.172, 15.157], [-5.57, 6.453, 15.339], [-10.954, 7.81, 15.364], [-0.228, 5.042, 15.384], [-1.132, 1.918, 17.449], [-7.828, 8.648, 17.513], [-10.503, 9.346, 17.523], [-2.461, 7.334, 17.536], [-8.514, 11.303, 17.529], [-5.129, 8.028, 17.544], [0.868, 3.918, 17.544], [-1.821, 4.618, 17.558], [-4.455, 5.297, 17.564], [-7.147, 5.991, 17.568], [-9.808, 6.656, 17.563], [-3.8, 2.625, 17.581], [-8.938, 9.769, 19.897], [-3.582, 8.434, 19.909], [-2.242, 3.071, 19.898], [0.423, 2.4, 19.898], [-6.264, 9.104, 19.898], [-4.926, 3.75, 19.912], [-8.264, 7.103, 19.915], [-2.911, 5.761, 19.91], [2.44, 4.418, 19.887], [-10.946, 7.766, 19.928], [-5.587, 6.431, 19.941], [-0.237, 5.078, 19.939], [-7.388, 10.204, 22.256], [-6.05, 4.852, 22.264], [-0.699, 3.508, 22.26], [-6.724, 7.56, 22.264], [-1.372, 6.218, 22.263], [-0.036, 0.862, 22.258], [1.977, 2.864, 22.244], [-4.712, 9.558, 22.258], [-3.37, 4.202, 22.254], [-9.371, 8.222, 22.259], [-4.016, 6.884, 22.266], [1.336, 5.541, 22.257], [-8.268, 7.094, 24.605], [-2.916, 5.756, 24.607], [2.436, 4.416, 24.599], [0.428, 2.409, 24.603], [-6.262, 9.1, 24.606], [-4.923, 3.749, 24.608], [-8.939, 9.768, 24.601], [-3.584, 8.432, 24.61], [-2.247, 3.077, 24.607], [-10.946, 7.763, 24.605], [-5.591, 6.426, 24.614], [-0.239, 5.086, 24.61], [-8.512, 11.321, 26.939], [-7.167, 5.966, 26.952], [-1.814, 4.632, 26.951], [-7.813, 8.645, 26.971], [-2.462, 7.313, 26.966], [-1.122, 1.952, 26.964], [0.889, 3.953, 26.947], [-9.815, 6.63, 26.943], [-4.456, 5.295, 26.954], [-10.493, 9.34, 26.945], [-5.134, 8.001, 26.955], [-3.797, 2.646, 26.948], [-8.947, 9.773, 29.29], [-3.588, 8.433, 29.318], [-2.248, 3.078, 29.304], [0.431, 2.412, 29.316], [-6.256, 9.103, 29.3], [-4.915, 3.752, 29.295], [-8.274, 7.081, 29.294], [-2.909, 5.754, 29.318], [2.426, 4.41, 29.308], [-10.955, 7.763, 29.266], [-5.59, 6.428, 29.29], [-0.236, 5.087, 29.286]]}, "structure_relaxed_in_r2scan": {"lattice_angstrom": [[4.015, 4.015, 0.0], [-12.044, 8.029, 0.0], [0.325, 0.113, 46.174]], "species": ["Pt", "Pt", "Pt", "Pt", "Pt", "Pt", "Hf", "Pt", "Pt", "Pt", "Hf", "Hf", "Hf", "Hf", "Hf", "Pt", "Pt", "Pt", "Pt", "Pt", "Pt", "Pt", "Pt", "Pt", "Al", "Al", "Al", "Al", "Al", "Pt", "As", "As", "As", "As", "As", "Ga", "Ga", "Ga", "Ga", "Ga", "As", "As", "As", "As", "As", "Al", "Al", "Al", "Al", "Al", "As", "As", "As", "As", "As", "Ga", "Ga", "Ga", "Ga", "Ga", "As", "As", "As", "As", "As", "Al", "Al", "Al", "Al", "Al", "As", "As", "As", "As", "As", "Ga", "Ga", "Ga", "Ga", "Ga", "As", "As", "As", "As", "As", "Al", "Al", "Al", "Al", "Al", "As", "As", "As", "As", "As", "Ga", "Ga", "Ga", "Ga", "Ga", "As", "As", "As", "As", "As", "Pt", "Al", "Al", "Al", "Al", "Al", "Al", "Pt", "Pt", "Pt", "Pt", "Pt", "Pt", "Pt", "Pt", "Pt", "Hf", "Hf", "Hf", "Hf", "Hf", "Pt", "Hf", "Pt", "Pt", "Pt", "Pt", "Pt", "Pt", "Pt", "Pt", "Pt", "Pt", "Pt", "Pt", "Pt", "Pt", "Pt", "Pt", "Pt", "Hf", "Hf", "Hf", "Pt", "Pt", "Pt", "Pt", "Pt", "Pt", "Hf", "Hf", "Hf", "Pt", "Pt", "Pt", "Pt", "Pt", "Pt", "Pt", "Pt", "Pt", "Pt", "Pt", "Pt", "Hf", "Hf", "Hf", "Pt", "Pt", "Pt", "Hf", "Hf", "Hf", "Pt", "Pt", "Pt", "Pt", "Pt", "Pt", "Pt", "Pt", "Pt", "Pt", "Pt", "Pt", "Pt", "Pt", "Pt", "Hf", "Hf", "Hf"], "cartesian_positions_angstrom": [[-9.732, 8.104, -14.612], [-7.752, 10.066, -14.589], [-7.08, 7.442, -14.579], [-1.698, 6.134, -14.554], [-6.398, 4.755, -14.536], [-1.047, 3.402, -14.553], [-3.714, 4.112, -14.519], [-0.404, 0.755, -14.535], [-4.332, 6.81, -14.498], [1.017, 5.443, -14.526], [1.627, 2.741, -14.424], [-5.058, 9.454, -14.371], [-11.308, 7.628, -12.412], [-0.514, 4.938, -12.381], [-5.953, 6.338, -12.315], [-9.284, 9.613, -12.189], [-3.171, 5.679, -12.151], [-5.274, 3.631, -12.191], [-6.672, 8.942, -12.152], [-2.52, 2.968, -12.074], [-8.662, 6.992, -12.086], [0.115, 2.28, -12.023], [2.127, 4.31, -11.887], [-3.934, 8.315, -11.956], [-3.786, 4.18, -10.304], [1.932, 2.468, -10.112], [-5.72, 9.824, -10.142], [-2.362, 6.685, -10.015], [-1.913, 1.863, -9.962], [-6.148, 5.137, -9.858], [-7.954, 10.14, -8.728], [-0.116, 6.059, -8.604], [0.043, 2.069, -8.489], [-8.006, 5.99, -8.465], [-4.195, 5.957, -8.422], [-8.035, 8.14, -7.222], [-7.957, 12.026, -7.137], [0.009, 4.035, -7.063], [-4.013, 3.956, -7.012], [-4.08, 8.07, -7.001], [-9.993, 8.04, -5.688], [-2.03, 8.008, -5.642], [-6.103, 8.035, -5.658], [2.05, 4.032, -5.689], [-1.993, 4.018, -5.644], [-6.022, 10.037, -4.256], [-2.007, 6.022, -4.256], [-6.022, 6.022, -4.256], [-10.037, 10.037, -4.256], [-2.007, 2.007, -4.256], [-8.029, 6.022, -2.844], [0.0, 6.022, -2.844], [-4.015, 6.022, -2.844], [-8.029, 10.037, -2.844], [0.0, 2.007, -2.844], [-8.029, 8.029, -1.422], [-4.015, 4.015, -1.422], [-4.015, 8.029, -1.422], [0.0, 0.0, -1.422], [0.0, 4.015, -1.422], [-10.037, 8.029, 0.0], [-2.007, 8.029, 0.0], [-6.022, 8.029, 0.0], [2.007, 4.015, 0.0], [-2.007, 4.015, 0.0], [-6.022, 10.037, 1.411], [-2.007, 6.022, 1.411], [-6.022, 6.022, 1.411], [-10.037, 10.037, 1.411], [-2.007, 2.007, 1.411], [-8.029, 6.022, 2.822], [0.0, 6.022, 2.822], [-4.015, 6.022, 2.822], [-8.029, 10.037, 2.822], [0.0, 2.007, 2.822], [-8.029, 8.029, 4.245], [-4.015, 4.015, 4.245], [-4.015, 8.029, 4.245], [0.0, 0.0, 4.245], [0.0, 4.015, 4.245], [-10.039, 8.044, 5.668], [-2.013, 8.019, 5.661], [-6.023, 8.017, 5.669], [2.014, 4.022, 5.671], [-2.006, 3.986, 5.665], [-2.026, 5.999, 7.046], [-6.034, 10.038, 7.057], [-6.052, 6.001, 7.08], [2.009, 2.024, 7.09], [-1.965, 1.997, 7.114], [-0.018, 5.985, 8.446], [-4.025, 5.956, 8.464], [-8.071, 6.036, 8.489], [-8.019, 10.053, 8.488], [0.047, 2.021, 8.565], [-4.038, 7.985, 9.824], [-3.955, 3.929, 9.886], [-8.048, 8.062, 9.916], [0.124, 4.076, 9.961], [-11.967, 8.006, 9.962], [-6.062, 4.138, 11.177], [-1.963, 3.802, 11.313], [-6.036, 8.014, 11.364], [2.125, 4.059, 11.409], [-9.956, 7.973, 11.515], [-6.779, 6.045, 12.764], [1.95, 2.114, 12.864], [-5.233, 9.923, 12.976], [-1.426, 1.898, 13.092], [-3.202, 4.317, 13.273], [-7.648, 8.462, 13.305], [-2.411, 7.334, 13.342], [0.42, 2.403, 14.802], [-8.943, 9.815, 15.009], [2.396, 4.396, 15.066], [-2.25, 3.059, 15.166], [-3.604, 8.467, 15.146], [-8.299, 7.097, 15.202], [-4.858, 3.781, 15.12], [-2.905, 5.766, 15.159], [-6.227, 9.193, 15.156], [-5.605, 6.476, 15.328], [-10.993, 7.828, 15.403], [-0.221, 5.055, 15.416], [-1.116, 1.915, 17.501], [-7.815, 8.642, 17.553], [-10.489, 9.344, 17.546], [-2.454, 7.328, 17.559], [-8.526, 11.286, 17.553], [-5.127, 8.019, 17.562], [0.879, 3.915, 17.555], [-1.829, 4.611, 17.564], [-4.448, 5.299, 17.57], [-7.155, 5.972, 17.576], [-9.814, 6.637, 17.591], [-3.785, 2.641, 17.578], [-8.944, 9.769, 19.913], [-3.583, 8.436, 19.907], [-2.243, 3.075, 19.901], [0.418, 2.402, 19.913], [-6.264, 9.105, 19.908], [-4.926, 3.751, 19.914], [-8.267, 7.103, 19.912], [-2.912, 5.762, 19.913], [2.434, 4.42, 19.889], [-10.951, 7.765, 19.954], [-5.59, 6.429, 19.956], [-0.242, 5.083, 19.951], [-7.407, 10.202, 22.257], [-6.068, 4.853, 22.261], [-0.718, 3.511, 22.255], [-6.742, 7.574, 22.261], [-1.386, 6.238, 22.261], [-0.053, 0.877, 22.258], [1.965, 2.876, 22.265], [-4.723, 9.57, 22.274], [-3.383, 4.217, 22.269], [-9.373, 8.237, 22.259], [-4.017, 6.903, 22.26], [1.334, 5.56, 22.25], [-8.269, 7.095, 24.602], [-2.916, 5.759, 24.605], [2.43, 4.418, 24.598], [0.423, 2.409, 24.599], [-6.264, 9.1, 24.603], [-4.926, 3.751, 24.607], [-8.94, 9.769, 24.599], [-3.586, 8.432, 24.604], [-2.249, 3.08, 24.603], [-10.95, 7.763, 24.602], [-5.593, 6.427, 24.61], [-0.243, 5.087, 24.603], [-8.515, 11.303, 26.932], [-7.168, 5.948, 26.946], [-1.817, 4.619, 26.949], [-7.802, 8.632, 26.97], [-2.454, 7.304, 26.962], [-1.112, 1.94, 26.959], [0.9, 3.938, 26.94], [-9.803, 6.615, 26.936], [-4.441, 5.28, 26.95], [-10.476, 9.338, 26.936], [-5.118, 8.002, 26.947], [-3.782, 2.651, 26.943], [-8.948, 9.778, 29.28], [-3.593, 8.439, 29.307], [-2.254, 3.081, 29.289], [0.431, 2.413, 29.301], [-6.251, 9.106, 29.293], [-4.922, 3.758, 29.292], [-8.278, 7.078, 29.282], [-2.915, 5.762, 29.32], [2.42, 4.413, 29.292], [-10.958, 7.762, 29.241], [-5.599, 6.434, 29.265], [-0.237, 5.088, 29.255]]}}], "notes_on_the_results": {"notes": ["the search could add or remove atoms at the chemical potentials given, as if from a reservoir, and the interface energy includes what that gained; had the two crystals been their only source, with pure elements left over or the alloy's proportions shifted, the same cells would give 1.33 J/m², or less if those elements reacted in turn", "along (001) this ordered alloy is a stack of pure planes, and the search tried only three of each face's four endings, so which parent compound's layer meets the contact, and a surplus of up to a plane, may come from that limit or from only a slight preference"]}, "run_times": ["structure search with the learned potential PET-MAD (196 atoms): 1,290 s on 16 vCPUs (AMD EPYC).", "r²SCAN relaxation in our DFT code (196 atoms): 191 s on 60 vCPUs (AMD EPYC).", "r²SCAN single point in our DFT code (196 atoms): 780 s on 60 vCPUs (AMD EPYC)."]}